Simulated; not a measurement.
{"formula": "La5RuGe2", "space_group": "Pbam", "property": "Bader charges", "method": {"name": "r²SCAN, with Bader's analysis of the density", "program": "our DFT code", "known_error": "In our tests on over 100 crystals, our DFT code's and VASP's mean charges of an element differed by 0.01 e in the median, and by about 0.3 e at most, in perchlorates, where our DFT code's match a calculation with all the electrons."}, "notes": ["Sites are numbered by element in the order of the structure's list, and are given only where an element's atoms differ by 0.05 e or more.", "A Bader charge is not an oxidation state: in a salt it's usually smaller, and in an alloy it also counts how the atoms share the space.", "Our own script averages the atoms' charges, and gives any maximum of the density on a bond between two like atoms of a non-metal or metalloid to those atoms.", "Electrons between the atoms, as in an electride, count as an atom's unless the density has a maximum there."], "caution": "The crystal's structure or ground state is in some doubt; see the notes after the results.", "values": {"mean_charges_e": {"La": 1.14, "Ru": -1.91, "Ge": -1.89}, "charges_of_unlike_sites_e": {"La1": 1.04, "La2": 1.22, "La3": 1.11}, "mean_basin_volumes_Å3": {"La": 25.7, "Ru": 31.8, "Ge": 35.3}}, "structure": {"cell": {"a": 8.138, "b": 12.182, "c": 4.663}, "sites": [["La", "2a", 0, 0, 0], ["La", "4g", 0.1344, 0.2973, 0], ["La", "4h", 0.1959, 0.5707, 0.5], ["Ru", "2c", 0, 0.5, 0], ["Ge", "4h", 0.0817, 0.8307, 0.5]], "relaxed_in": "r²SCAN", "starting_structure": "a calculated one from the Alexandria database"}, "ground_state": {"method": "r²SCAN", "program": "our DFT code", "energy_above_hull_meV_per_atom": 11, "magnetic_order": "none"}, "notes_on_the_results": {"notes": ["The remaining notes are on the crystal's structure and ground state.", "The crystal lies 11 meV per atom above another structure of this formula, one built by analogy with a form of Ce₅RuGe₂, in space group Pnma."]}, "run_times": {"this_property": ["Our DFT code, r²SCAN single point with Bader charges (16 atoms, 192 k-points): 26 s on 16 vCPUs (AMD EPYC)."]}}